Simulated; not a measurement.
{"formula": "SrSbAs", "space_group": "P2_1/m", "property": "surface energy and work function", "of": {"face": "(1 0 0)", "termination": "Sr, with Sb at 0.87 Å beneath it as cut"}, "method": {"name": "r²SCAN+rVV10 on a slab", "program": "dft", "known_error": "In our r²SCAN tests, work functions were 0.2 eV too low on average and up to 0.7 (37 faces of 16 crystals), and five elements' mean surface energies within 21% of measurement; compounds' are untested."}, "notes": ["The surface stress is rough: in our test on one face of a metal, it went from 0.8 to 1.9 N/m with the mesh and the thickness.", "The cut breaks 15.4 Sr–As (3.28 to 3.35 Å), 5.1 Sb–Sb (3.31 Å) and 5.1 Sr–Sb (3.45 Å) bonds per nm², for the two new faces together.", "The slab is bare and stoichiometric. A learned potential (PET-OMat) chose its cut and starting positions, from which r²SCAN+rVV10 relaxed it. A reconstruction may have been missed, and no other thickness was tried.", "The values leave out spin–orbit coupling."], "caution": "Some of these results are doubtful; see the notes after them.", "structure": {"cell": {"a": 4.493, "b": 4.236, "c": 9.226, "beta": 102.56}, "sites": [["Sr", "2e", 0.0885, 0.25, 0.1992], ["Sb", "2e", 0.7122, 0.25, 0.4875], ["As", "2e", 0.4668, 0.25, 0.9217]], "relaxed_in": "r²SCAN+rVV10", "starting_structure": "a calculated one, made by putting other elements into a structure from the Materials Project or the Crystallography Open Database and relaxing it with the learned potential PET-OMat", "slab": {"atoms": 24, "thickness_A": 17.5, "surface_cell": {"a": 4.24, "b": 9.23, "gamma": 90.0}}}, "values": {"surface_energy_J_per_m2": 0.77, "work_function_eV": 2.66, "tensile_surface_stress_averaged_over_directions_N_per_m": -0.1, "outer_atoms_move_out_from_slab_middle_A": {"Sr": -0.38}}, "ground_state": {"method": "r²SCAN+rVV10", "program": "dft", "energy_above_hull_meV_per_atom": 0, "magnetic_order": "none"}, "notes_on_the_results": {"notes": ["Those differ slightly, which adds to the error of any difference between the runs, and can by itself fail a check.", "The final run leaves forces of up to 0.23 eV/Å, so the slab isn't fully relaxed."]}, "run_times": {"this_property": ["The learned potential PET-OMat, first guess at the structure, which DFT may not use (6 atoms): 8 s on 4 vCPUs (AMD EPYC).", "The learned potential PET-OMat, screening and relaxations of candidate slabs, 3 runs (at most 112 atoms): from 24 s (1 face) to 2.3 min (15 faces) on 16 vCPUs, summing to 3.1 min.", "r²SCAN+rVV10 relaxation in a fixed cell, 3 runs (cell with vacuum): from 45 s (12 atoms, 81 k-points, 6 steps) to 70 s (24 atoms, 36 k-points, 5 steps) on 16 vCPUs (Intel Xeon), summing to 2.7 min.", "r²SCAN+rVV10 single point, 7 runs: from 9 s (6 atoms, 1,170 k-points) to 81 s (24 atoms, 78 k-points, cell with vacuum) on 16 vCPUs, summing to 4.0 min.", "r²SCAN+rVV10 relaxation in a fixed cell (24 atoms, 36 k-points, cell with vacuum, 4 steps): 9.1 min on 16 vCPUs (Intel Xeon).", "r²SCAN+rVV10 single point (24 atoms, 81 k-points, cell with vacuum): 3.6 min on 16 vCPUs (Intel Xeon).", "Together these used 6.0 vCPU-hours.", "These runs were for 4 cuts of its faces together."]}}